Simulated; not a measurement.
{"subject": "Diffusion of one Pt adatom on Si(111), with one Cl on each top Si atom", "series": ["Adatoms on Si(111), with one Cl on each top Si atom, in which the adatom changes"], "substrate": "The cell has Cl₉H₉Si₅₄ and one adatom, in 11.53 × 11.53 Å at 120°, and is 26.1 Å high. The slab was cut from the bulk crystal, with 3 bilayers and an H-capped back. The lowest bilayer and its H are held. Its lattice constants are r²SCAN+rVV10's. The clean slab was relaxed in each semilocal method, also from one random shake, which found nothing lower by over 0.02 eV.", "method": {"r²SCAN+rVV10": "Plane-wave PAW in the DFT code, with a cutoff of 570 eV (the middle of a smooth one), 2 × 2 k-points centred on Γ, Gaussian smearing of 0.01 eV extrapolated to zero, and a dipole correction. Spin is collinear, with a free moment. Each site and saddle is converged to 0.03 eV/Å on DFT's own forces, and each saddle's DFT curvature along its path is negative or nearly zero, unless a doubt says otherwise. Forces had an SCF tolerance of 1e-6 eV an atom, which is looser than the default. Each energy had the default, and the program's search for lower electronic states.", "rev-vdW-DF2": "Converged in the same way in the same cell, with a cutoff of 510 eV. r²SCAN+rVV10's points didn't give its barriers, so it had a search of its own, from those paths.", "PBEsol": "Converged in the same way in the same cell, with a cutoff of 510 eV. r²SCAN+rVV10's points didn't give its barriers, so it had a search of its own, from those paths.", "HSE06+D3(BJ)": "Single points on r²SCAN+rVV10's structures, at 510 eV, with the search for lower electronic states. D3 has its published weights, under which its coefficients can jump along a path, so the barriers are HSE06's without it. Only each route's highest saddle was repeated.", "search": "The learned potential PET-MAD-S v1.6.0 and then PET-OMAD-S v1.0.0, corrected to this case's 48 r²SCAN+rVV10 points, proposed the structures. From 8 unlike places it found 4 sites and traced 4 paths between sites. Exchange with the surface's atoms isn't covered. Every energy here is DFT's, but which sites a saddle joins, and the stability of each point in other directions, rest on that corrected potential. Two uncorrected potentials also relaxed starts on and between the surface's caps, and gave no new low site. Its last rounds also let routes stop at minima beneath the surface that lie above the lowest site, and those then count among its sites.", "left_out": "The energies have no zero-point or thermal part, and no spin–orbit coupling. The cell is neutral, and the surface has no defects but those named."}, "known_errors": ["Against 87 measured barriers on flat faces, mostly of metals, r²SCAN+rVV10's median error is 26% (0.08 eV), more often too high than too low, which misses our mark of 20%. Between cases that share an adatom or a substrate and differ by over 0.1 eV, it has the right order in 169 of 186 pairs, with a mean error of 47% of the mean difference. The measurements have errors too, and those of different laboratories sometimes differ severalfold. Only 9 of them aren't on metals (Ge(001), Si(001), TiO2(110), graphene), and there the median error is 31% (0.09 eV), or 26% in PBEsol.", "Against 26 measured adsorption energies of metal atoms, nearly all on metals, r²SCAN+rVV10's median error is 26% (0.53 eV; always guessing the measured median gives 15%), and it binds too strongly in 21. That misses our mark of 10%.", "A harder search from other starts, begun on another potential, was made for 19 random cases of this sort (4 slower ones, on the less symmetric faces above all, had not ended, and may do worse). It changed 1 of 18 barriers by over 0.03 eV (+0.12 eV), and 3 more had a value in only one of the searches. Rearranged structures are only met by chance, and it met one over 0.1 eV below the usual search's lowest in 4 of those cases. In one its lowest site was 0.1 eV (3%) lower.", "Thicker or wider slabs of this sort weren't tried with an adatom."], "meanings": "An adsorption energy is from the clean slab and the free atom, and is negative where the atom binds. A barrier for hopping is the highest saddle on the lowest route that was found from the adatom's lowest site to a copy of it, less that site's energy. A structure counts as rearranged, and not as a site, if an atom of the slab has left its place, or if the adatom lies over 2 Å below where it would touch the slab from above (by covalent radii). The capping Cl isn't counted in that height, so a site may lie between the caps or under them. At a site no such Cl has come off the slab.", "doubts": ["Some of these results are doubtful; see the notes after them."], "energies_eV": {"barrier for hopping, in the easiest direction": {"r²SCAN+rVV10": 0.437, "rev-vdW-DF2": 0.341, "PBEsol": 0.254, "HSE06": 0.44}, "adsorption energy": {"r²SCAN+rVV10": -4.919, "rev-vdW-DF2": -4.555, "PBEsol": -5.495, "HSE06+D3(BJ)": -4.649}}, "agreement_between_methods": ["The barrier for hopping spans 0.186 eV among these 4 methods, or 51% of their mean size.", "The adsorption energy spans 0.940 eV among these 4 methods, or 19% of their mean size.", "They agree on the sign of each energy that more than one of them gives."], "routes_in_r²SCAN+rVV10": {"barrier for hopping, in the easiest direction": "Routes of this height span the whole plane. On the corrected potential one of them has 3 moves, of 1.9, 2.5 and 1.9 Å, and advances by (3.8, 0.0) Å. It stops at a minimum beneath the surface. "}, "sites_and_saddles_in_r²SCAN+rVV10": {"lowest site": {"nearest_neighbours_A": "3 Si at 2.37, 3 Si at 2.41", "height_over_the_clean_slab's_outermost_atom_A": -2.18, "most_displaced_atom_of_the_slab": "Cl, by 0.31 Å", "adatom's_Hirshfeld_moment_muB": 0.0, "highest_filled_and_lowest_empty_level_at_the_sampled_k_points_from_the_vacuum_eV": {"r²SCAN+rVV10": [-5.48, -4.82], "HSE06+D3(BJ)": [-5.75, -4.67]}, "atoms_around_the_adatom_A": "Pt 0.00 0.00 0.00; Si 0.00 -2.37 0.19; Si 2.05 1.18 0.19; Si -2.05 1.18 0.19; Si 2.01 -1.16 -0.64; Si -2.01 -1.16 -0.64; Si 0.00 2.33 -0.64; Cl 0.00 -2.52 2.26; Cl 2.19 1.26 2.26; Cl -2.19 1.26 2.26; Si -1.93 -1.12 -2.99; Si 1.93 -1.12 -2.99; Si 0.00 2.23 -2.99; Si 0.00 0.00 -3.76"}, "saddle of the hop": {"energy_over_the_lowest_site_eV": 0.437, "place": "beneath the surface", "nearest_neighbours_A": "1 Si at 2.35, 2 Si at 2.43, 2 Si at 2.45, 1 Si at 2.64, 1 Si at 2.72", "height_over_the_clean_slab's_outermost_atom_A": -3.26, "most_displaced_atom_of_the_slab": "Si, by 0.45 Å", "adatom's_Hirshfeld_moment_muB": 0.0, "highest_filled_and_lowest_empty_level_at_the_sampled_k_points_from_the_vacuum_eV": {"r²SCAN+rVV10": [-5.63, -4.87], "HSE06+D3(BJ)": [-5.91, -4.74]}, "adatom's_rough_share_of_the_motion_along_the_path": 0.77, "atoms_around_the_adatom_A": "Pt 0.00 0.00 0.00; Si 0.00 2.29 0.53; Si -1.88 0.93 1.23; Si 1.88 0.93 1.23; Si 1.92 -1.47 0.39; Si -1.92 -1.47 0.39; Si 0.00 1.88 -1.85; Si 0.00 -0.41 -2.69; Si 0.00 -2.63 1.17; Si -1.95 -1.54 -1.96; Si 1.95 -1.54 -1.96; Cl 1.91 0.73 3.28; Cl -1.91 0.73 3.28; Cl 0.00 -2.58 3.23"}, "other site 1, beneath the surface": {"energy_over_the_lowest_site_eV": 0.044, "place": "beneath the surface", "nearest_neighbours_A": "3 Si at 2.38, 3 Si at 2.42", "height_over_the_clean_slab's_outermost_atom_A": -5.3, "most_displaced_atom_of_the_slab": "Si, by 0.17 Å", "adatom's_Hirshfeld_moment_muB": 0.0, "highest_filled_and_lowest_empty_level_at_the_sampled_k_points_from_the_vacuum_eV": {"r²SCAN+rVV10": [-5.64, -4.94]}, "atoms_around_the_adatom_A": "Pt 0.00 0.00 0.00; Si 0.00 -2.37 0.19; Si 2.05 1.19 0.19; Si -2.05 1.19 0.19; Si 2.01 -1.16 -0.68; Si -2.01 -1.16 -0.67; Si 0.00 2.32 -0.68; Si 0.00 0.00 3.22; Si -1.96 1.13 2.54; Si 1.96 1.13 2.54; Si 0.00 -2.26 2.54; Si 1.92 -1.11 -3.02; Si -1.92 -1.11 -3.02; Si 0.00 2.22 -3.02; Si 0.00 0.00 -3.80"}, "other site 2, beneath the surface": {"energy_over_the_lowest_site_eV": 0.175, "place": "beneath the surface", "nearest_neighbours_A": "1 Si at 2.33, 4 Si at 2.41, 1 Si at 2.53", "height_over_the_clean_slab's_outermost_atom_A": -3.9, "most_displaced_atom_of_the_slab": "Si, by 0.22 Å", "adatom's_Hirshfeld_moment_muB": 0.0, "highest_filled_and_lowest_empty_level_at_the_sampled_k_points_from_the_vacuum_eV": {"r²SCAN+rVV10": [-5.58, -4.82]}, "atoms_around_the_adatom_A": "Pt 0.00 0.00 0.00; Si -0.77 -0.44 -2.16; Si 1.29 -1.57 -1.29; Si -0.71 1.90 -1.29; Si 1.35 -1.55 1.26; Si -0.67 1.94 1.25; Si 1.30 0.75 2.03; Si -2.50 -1.44 1.10; Si -2.64 -1.52 -1.28; Si -0.63 -2.63 1.94; Si -2.60 0.77 1.94; Si 3.16 -0.41 -2.07; Si 1.23 2.94 -2.07; Si 3.12 1.80 -1.25; Si 3.18 1.83 1.12"}, "other site 3": {"energy_over_the_lowest_site_eV": 0.756, "nearest_neighbours_A": "1 Si at 2.31, 2 Si at 2.32, 2 Cl at 2.52", "height_over_the_clean_slab's_outermost_atom_A": -0.87, "most_displaced_atom_of_the_slab": "Cl, by 0.43 Å", "adatom's_Hirshfeld_moment_muB": 0.0, "highest_filled_and_lowest_empty_level_at_the_sampled_k_points_from_the_vacuum_eV": {"r²SCAN+rVV10": [-5.41, -4.71]}, "atoms_around_the_adatom_A": "Pt 0.00 0.00 0.00; Si -0.98 -0.57 -2.01; Si -0.88 1.78 -1.19; Si 1.10 -1.66 -1.19; Cl -0.85 2.12 1.04; Cl 1.41 -1.81 1.04; Cl -2.81 -1.63 0.84; Cl 2.96 1.71 0.86; Si -2.87 -1.66 -1.23; Si 2.94 1.70 -1.21; Si 1.04 2.84 -1.98; Si 2.98 -0.52 -1.98"}}, "in_the_other_searches": {"rev-vdW-DF2": {"lowest site": {"nearest_neighbours_A": "3 Si at 2.38, 3 Si at 2.42", "size_of_the_adatom's_moment_muB": 0.0}, "saddle of the easiest hop": {"nearest_neighbours_A": "1 Si at 2.37, 2 Si at 2.42, 1 Si at 2.44, 1 Si at 2.45, 1 Si at 2.66, 1 Si at 2.78", "size_of_the_adatom's_moment_muB": 0.0}}, "PBEsol": {"lowest site": {"nearest_neighbours_A": "3 Si at 2.38, 3 Si at 2.41", "size_of_the_adatom's_moment_muB": 0.0}, "saddle of the easiest hop": {"nearest_neighbours_A": "1 Si at 2.37, 2 Si at 2.41, 2 Si at 2.43, 1 Si at 2.68, 1 Si at 2.78, 1 Si at 2.83", "size_of_the_adatom's_moment_muB": 0.0}}}, "clean_surface": {"band_edges_on_a_Γ_centred_3x3_mesh_from_the_vacuum_eV": {"r²SCAN+rVV10": [-5.93, -4.74], "HSE06+D3(BJ)": [-6.26, -4.64]}, "the_same_at_the_k_points_of_the_adatom's_runs,_which_can_miss_the_edges": {"r²SCAN+rVV10": [-5.93, -4.74], "HSE06+D3(BJ)": [-6.26, -4.64]}}, "free_atom": {"moment_muB": {"r²SCAN+rVV10": 2.0, "rev-vdW-DF2": 2.0, "PBEsol": 2.0, "HSE06+D3(BJ)": 2.0}, "has_fractional_occupations_in": ["rev-vdW-DF2", "PBEsol"]}, "notes_on_the_results": {"doubts": ["The search met a structure in which the atom has gone beneath the surface, or displaced or reacted with its atoms, and which is 0.02 eV lower in rev-vdW-DF2. So any barriers are those of a metastable adatom, and the barrier to that structure, which wasn't calculated, may be lower.", "In rev-vdW-DF2 a path between sites that is lower than the hop leads down into a rearranged structure, on the corrected potential. It wasn't counted as a hop, so the atom may well sink or react before it hops, and no rates are given.", "At the lowest site the atom lies within the top layers, with six or more of their atoms around it, so it is no ordinary adatom.", "The saddle of the hop lies beneath the surface."]}, "run_times": ["r²SCAN+rVV10 relaxation of a clean slab (72 atoms): 63 s on 16 vCPUs (AMD EPYC).", "search for sites and paths on the learned potential PET-MAD-S v1.6.0 (73 atoms): 123 s on 8 vCPUs (Intel Xeon).", "r²SCAN+rVV10 single points that steer the search in the DFT code, 5 runs (73 atoms): 95 to 289 s each on 16 vCPUs (AMD EPYC, Intel Xeon).", "search for sites and paths on the learned potential PET-OMAD-S v1.0.0, corrected to the DFT points so far, 12 runs (73 atoms): 186 to 756 s each on 8 vCPUs (AMD EPYC, Intel Xeon).", "r²SCAN+rVV10 points that settle a minimum, and its search for lower states, in the DFT code, 4 runs (73 atoms): 246 to 438 s each on 16 vCPUs (AMD EPYC, Intel Xeon).", "r²SCAN+rVV10 points that settle a saddle, and its search for lower states, in the DFT code, 5 runs (73 atoms): 298 to 552 s each on 16 vCPUs (AMD EPYC, Intel Xeon).", "search for sites between the caps, on the learned potential PET-MAD-S v1.6.0 (73 atoms): 45 s on 16 vCPUs (Intel Xeon).", "search for sites between the caps, on the learned potential PET-OMat-S v1.0.0 (73 atoms): 29 s on 16 vCPUs (AMD EPYC).", "r²SCAN+rVV10 single point of a clean slab, with the search for lower states, in the DFT code (72 atoms): 225 s on 16 vCPUs (Intel Xeon).", "r²SCAN+rVV10 states of a free atom in the DFT code (1 atoms): 323 s on 8 vCPUs (AMD EPYC).", "r²SCAN+rVV10 single point of a clean slab, for its band edges, in the DFT code (72 atoms): 9 s on one H200.", "r²SCAN+rVV10 single points for the adatom's vibrations in the DFT code, 2 runs (73 atoms): 108 to 118 s each on 16 vCPUs (AMD EPYC, Intel Xeon).", "rev-vdW-DF2 relaxation of a clean slab, 2 runs (72 atoms): 29 to 135 s each on 16 vCPUs (AMD EPYC).", "rev-vdW-DF2 single point of a clean slab, with the search for lower states, in the DFT code (72 atoms): 70 s on 16 vCPUs (AMD EPYC).", "rev-vdW-DF2 states of a free atom in the DFT code (1 atoms): 52 s on 8 vCPUs (AMD EPYC).", "rev-vdW-DF2 points that settle a minimum, and its search for lower states, in the DFT code, 4 runs (73 atoms): 131 to 624 s each on 16 vCPUs (AMD EPYC, Intel Xeon).", "rev-vdW-DF2 points that settle a saddle, and its search for lower states, in the DFT code, 3 runs (73 atoms): 172 to 385 s each on 16 vCPUs (Intel Xeon).", "rev-vdW-DF2 single points that steer the search in the DFT code, 6 runs (73 atoms): 58 to 422 s each on 16 vCPUs (AMD EPYC, Intel Xeon).", "PBEsol relaxation of a clean slab, 2 runs (72 atoms): 15 to 85 s each on 16 vCPUs (AMD EPYC).", "PBEsol single point of a clean slab, with the search for lower states, in the DFT code (72 atoms): 77 s on 16 vCPUs (AMD EPYC).", "PBEsol states of a free atom in the DFT code (1 atoms): 22 s on 8 vCPUs (AMD EPYC).", "PBEsol points that settle a minimum, and its search for lower states, in the DFT code, 3 runs (73 atoms): 112 to 219 s each on 16 vCPUs (AMD EPYC, Intel Xeon).", "PBEsol points that settle a saddle, and its search for lower states, in the DFT code, 2 runs (73 atoms): 107 to 163 s each on 16 vCPUs (AMD EPYC, Intel Xeon).", "PBEsol single points that steer the search in the DFT code, 5 runs (73 atoms): 64 to 84 s each on 16 vCPUs (AMD EPYC, Intel Xeon).", "HSE06+D3(BJ) single point of a clean slab, with the search for lower states, in the DFT code (72 atoms): 25 s on one H200.", "HSE06+D3(BJ) states of a free atom in the DFT code (1 atoms): 70 s on 8 vCPUs (AMD EPYC).", "HSE06+D3(BJ) single point of a clean slab, for its band edges, in the DFT code (72 atoms): 11 s on one H200.", "HSE06+D3(BJ) single points, with the search for lower states, in the DFT code (73 atoms): 44 s on one H100."]}